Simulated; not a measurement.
{"material": "amorphous Sb₂₃Ge₇Se₄₆Te₂₄", "nominal_atomic_percent": {"Ge": 7.0, "Sb": 23.0, "Se": 46.0, "Te": 24.0}, "how_its_cells_were_made": "A learned potential (a NEP) cooled 6 melts of about 100 atoms (starting temperature 1200 K) at 0.7 K/ps, under 0.3 GPa, and another, PET-MAD, annealed them. VASP, in r²SCAN+rVV10 without spin, then relaxed each glass's atoms and volume at 0 K. The melts were cooled under a load, which was chosen to bring six trial glasses near their measured densities. So fast a quench leaves more disorder than a real glass has, and the composition may really crystallise or unmix.", "cell": "Number 1 of 6. One cell's values scatter about the glass's.", "atoms_in_the_cell": {"Ge": 7, "Sb": 22, "Se": 44, "Te": 23}, "structure": {"method": "A learned potential's quench, last relaxed in r²SCAN+rVV10 by our DFT code.", "cubic_cell_side_angstrom": 14.55, "positions_angstrom": {"Ge": [[7.19, 7.39, 2.8], [4.9, 5.69, 5.14], [8.59, 1.26, 0.24], [14.3, 5.76, 10.25], [0.38, 12.53, 12.56], [2.96, 0.35, 4.33], [1.6, 2.78, 11.34]], "Sb": [[12.83, 9.16, 5.61], [4.23, 5.49, 1.74], [0.45, 6.49, 2.74], [6.14, 10.39, 9.61], [10.54, 5.26, 8.68], [14.06, 10.0, 1.89], [7.53, 12.49, 13.3], [10.47, 11.28, 8.12], [11.77, 6.34, 12.36], [11.38, 11.68, 13.05], [10.77, 7.49, 2.72], [7.0, 6.81, 8.44], [5.01, 14.17, 10.56], [6.32, 1.18, 4.24], [0.51, 6.23, 6.46], [7.79, 8.89, 13.59], [8.81, 14.23, 9.2], [12.35, 0.5, 0.04], [1.94, 2.74, 7.39], [9.1, 13.17, 2.74], [13.6, 12.98, 9.15], [1.7, 2.76, 0.48]], "Se": [[2.02, 6.21, 0.6], [11.8, 12.68, 0.92], [8.81, 5.93, 6.84], [6.85, 5.22, 3.82], [4.52, 0.7, 6.07], [5.06, 2.09, 9.09], [14.53, 3.17, 13.13], [13.56, 7.11, 8.38], [6.73, 14.31, 0.45], [7.72, 6.76, 0.56], [12.6, 4.22, 10.86], [8.69, 8.63, 4.05], [5.28, 11.87, 12.23], [11.89, 10.26, 3.44], [13.72, 10.55, 13.1], [13.41, 7.62, 0.99], [6.76, 9.1, 7.33], [7.04, 10.66, 0.71], [10.51, 9.08, 6.83], [12.24, 6.72, 4.77], [1.36, 9.31, 7.89], [13.41, 14.31, 12.25], [5.16, 5.04, 7.38], [3.15, 4.56, 3.93], [4.06, 7.91, 5.17], [7.04, 13.26, 4.35], [9.55, 1.2, 2.42], [14.14, 7.39, 11.93], [1.32, 12.27, 10.39], [1.1, 8.95, 3.67], [10.12, 0.69, 13.12], [10.32, 13.37, 5.08], [13.9, 12.19, 6.55], [1.98, 4.88, 10.21], [4.29, 1.12, 2.5], [10.17, 7.21, 10.46], [1.11, 1.3, 9.5], [7.41, 0.31, 11.34], [14.2, 3.91, 7.18], [12.45, 10.76, 9.73], [1.06, 1.48, 5.2], [7.36, 3.21, 14.17], [10.06, 4.81, 2.71], [10.92, 1.11, 10.08]], "Te": [[2.48, 9.75, 14.29], [3.61, 2.06, 12.79], [2.29, 12.43, 3.74], [11.89, 0.83, 7.71], [10.63, 9.12, 14.09], [13.83, 3.33, 2.37], [10.32, 2.72, 6.4], [3.13, 11.18, 7.8], [2.95, 7.22, 7.84], [5.87, 3.9, 10.61], [4.17, 11.26, 5.27], [2.38, 12.89, 14.23], [7.85, 1.98, 7.5], [5.09, 7.73, 11.39], [8.79, 4.78, 12.77], [12.84, 13.9, 4.96], [8.65, 3.43, 10.22], [4.76, 8.27, 2.57], [11.63, 4.1, 0.86], [6.08, 12.93, 8.19], [2.71, 8.95, 11.72], [0.81, 0.11, 1.31], [8.85, 10.69, 10.42]]}}, "density": {"method": "The volume that VASP's r²SCAN+rVV10 gave after the learned potential's quench.", "known_error": "It was about 4% under the measured density in 32 chalcogenide glasses and films.", "g_per_cm3": 5.17}, "thermal_conductivity": {"method": "Calculated by the harmonic theory of Allen and Feldman, in r²SCAN+rVV10 without spin, by our plane-wave PAW DFT code. That relaxed the cell's atoms again at its volume, to 0.003 eV/Å, and found its force constants by perturbation theory, at 300 eV and Γ. They were interpolated to 4×4×4 wavevectors. The long-ranged forces of the Born charges are left out in this cell, where the filled and empty levels at that k-point, which may be a defect's, lie within 0.5 eV, and the levels there are smeared by 0.05 eV. A mode's diffusivity sums its couplings to the others by the heat flux, and we gave that sum's delta function a Gaussian's standard deviation of 0.32 meV, which is four spacings of the lower half of the modes. The modes have Bose–Einstein statistics, and the structure is frozen at every temperature. Anharmonicity, the long free paths of sound waves, any electrons' heat and a film's interfaces are left out.", "known_error": "It usually reads low, and it failed its check on changes. For about 35 chalcogenide glasses and films at room temperature, it gave a median of about 0.75 of the measured value, and 0.6 to 1.15 for eight in ten. Most bulk selenides read about 0.7, as did Ge₂Sb₂Te₅, the best-measured film, while one laboratory's films and two Te-rich glasses mostly read high. It followed the changes among bulk Ge–Ga–Se glasses, but among like tellurides it did worse than assuming none. Other temperatures are unchecked, and many such glasses soften or crystallise below 600 K.", "at_300_k_w_per_m_k": 0.131, "along_x_y_and_z_at_300_k_w_per_m_k": [0.132, 0.139, 0.123], "by_temperature_w_per_m_k": {"100 K": 0.123, "150 K": 0.128, "200 K": 0.13, "250 K": 0.131, "300 K": 0.131, "400 K": 0.132, "500 K": 0.132, "600 K": 0.132}}, "run_times": ["r²SCAN+rVV10 relaxation, perturbation theory and Allen–Feldman sums in our DFT code (96 atoms): 933 s on 16 vCPUs (AMD EPYC)."]}